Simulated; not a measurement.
{"formula": "Ba2Ag4Sn3Sb", "space_group": "P-4m2", "property": "orbital make-up of the electronic states", "method": {"name": "r²SCAN, with Löwdin's projections of the states", "program": "our DFT code", "known_error": "In our tests on 61 crystals, our DFT code and VASP agreed within 0.05 eV on a centre and 1 point on a share nine times in ten, but another choice of orbitals often changes a share by 10 to 60% of itself, and typically moves a centre by 0.1 eV, or by 0.3 for an early metal's d and 0.7 for a metal's p."}, "notes": ["Our DFT code projects the states on free atoms' orbitals, made orthogonal by Löwdin's method, and our own script averages over energy, so counts and shares are approximate.", "A shell's centre is the mean energy of the middle 80% of its filled states, over all its element's atoms, and its marks are the means around their 10% and 90% points. Its count includes its share of the bonds, so a formally empty shell has one too.", "Energies are from the Fermi level, and states are counted down to −12 eV, or −17 for Ba 5p, Sn 5s, Sn 5p, Sb 5s and Sb 5p. A shell may have gaps between its marks, so its centre is a mean and needn't be a level. Weight in a distant band can pull a mark far out, and the centre too.", "Densities of states are of both spins, and are converged to about 5%, except beside narrow peaks and in dips. Those at the Fermi level are averaged over about 0.1 eV, so beside a steep edge they take in its tail.", "The rest of the states lies in shells that aren't named, such as most elements' outer s, or in no orbital, as between the atoms. Most metals' empty p shells aren't projected on, so their neighbours' counts and shares take in part of that weight.", "The empty d shell of Ba is projected on for the shares, and not for the counts.", "The d shell of Ba is wide enough to take in part of the neighbours' states, so its weight at the Fermi level can be too high.", "These states are calculated without spin–orbit coupling, which would split Ba 5p, Sb 5p and Sn 5p."], "structure": {"cell": {"a": 4.865, "c": 11.429}, "sites": [["Ba", "2g", 0, 0.5, 0.2446], ["Ag", "1a", 0, 0, 0], ["Ag", "1b", 0.5, 0.5, 0], ["Ag", "2g", 0, 0.5, 0.6341], ["Sn", "1c", 0.5, 0.5, 0.5], ["Sn", "2g", 0, 0.5, 0.8762], ["Sb", "1d", 0, 0, 0.5]], "relaxed_in": "r²SCAN", "starting_structure": "a calculated one from the Alexandria database"}, "values": {"filled_shells": {"Ba 5p": {"electrons_per_atom": 6.0, "centre_eV": -13.7, "lower_mark_eV": -13.8, "upper_mark_eV": -13.5}, "Ag 4d": {"electrons_per_atom": 9.8, "centre_eV": -5.0, "lower_mark_eV": -5.6, "upper_mark_eV": -4.2}, "Sn 5s": {"electrons_per_atom": 1.7, "centre_eV": -7.18, "lower_mark_eV": -8.5, "upper_mark_eV": -2.5}, "Sn 5p": {"electrons_per_atom": 3.3, "centre_eV": -2.17, "lower_mark_eV": -5.6, "upper_mark_eV": -0.3}, "Sb 5s": {"electrons_per_atom": 1.8, "centre_eV": -9.3, "lower_mark_eV": -10.5, "upper_mark_eV": -3.5}, "Sb 5p": {"electrons_per_atom": 3.9, "centre_eV": -2.83, "lower_mark_eV": -6.2, "upper_mark_eV": -0.8}}, "states_at_the_fermi_level_per_eV_per_atom": 0.49, "mean_states_per_eV_per_atom_in_ranges_from_the_fermi_level": {"−1.5 to 0 eV": 0.5, "−0.3 to 0 eV": 0.48, "0 to 0.3 eV": 0.42, "0 to 1.5 eV": 0.3}, "shares_at_the_fermi_level_percent": {"Sn 5p": 49, "Ba 5d": 21, "Sb 5p": 9, "Ag 4d": 8, "Sn 5s": 3, "Sb 5s": 2, "the rest": 9}, "states_at_the_fermi_level_per_eV_per_atom_of_its_element": {"Ba 5d": 0.52, "Ag 4d": 0.093, "Sn 5s": 0.043, "Sn 5p": 0.8, "Sb 5s": 0.099, "Sb 5p": 0.43}}, "ground_state": {"method": "r²SCAN", "program": "our DFT code", "energy_above_hull_meV_per_atom": 72, "magnetic_order": "none"}, "notes_on_the_results": {"notes": ["Within 1.5 eV of the Fermi level the density of states, per eV and atom and averaged over about 0.1 eV, is highest (0.61) at −0.75 eV. It stays above half of that from −2.93 to +0.88 eV, which reaches beyond those 1.5 eV. Within 1.5 eV of the Fermi level it is lowest (0.17) at +1.30 eV."]}, "run_times": {"this_property": ["Our DFT code, r²SCAN single point with density of states, 2 runs (10 atoms, 147 k-points, 1,176-point k-mesh for the density of states): 35 to 39 s each on 16 vCPUs (AMD EPYC).", "Of these, the runs added for the analysis of the shells (methods run: r²SCAN) used 10 vCPU-minutes.", "Of these, the runs added for the analysis of the Fermi level (methods run: r²SCAN) used 9.3 vCPU-minutes.", "A calculation may also rest on runs that weren't added for it."]}}